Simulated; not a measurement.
{"formula": "La2Ni4GaSn3", "space_group": "P-4m2", "property": "optical response and colour of a metal", "method": {"name": "r²SCAN", "program": "dft", "known_error": "In our tests on 21 metals, its reflectance near 633 nm missed the measured one by 4 percentage points in the median, but by 19 to 28 in copper, TiN and AuAl₂, and in an earlier test by 38 in VN."}, "notes": ["The spectrum is that of independent particles, without local fields or spin–orbit coupling. The free electrons' damping isn't calculated, but taken as 0.1 eV. The transitions between bands are smeared by 0.1 eV, and their lifetimes, which would smooth peaks and dips, are left out.", "A reflectance is a flat surface's at normal incidence, and the colour is that of its mirror reflection in daylight. They and ε are means over polarisations. The film is free-standing and has that mean ε, and the sunlight is AM1.5G. The sphere is far smaller than the wavelength, and a value for a range is a mean over photon energy.", "r²SCAN misplaces the f levels of La, so the transitions from or to them are unreliable.", "The lowest plasmon is taken as the first energy at which ε₁ rises through zero with an ε₂ under 2, or under 5 if that zero is sharp. The strongest peak of energy loss can lie far higher. Over 8 eV ε₁ often grazes zero, so the plasmon can be many eV wide, and another zero could have counted. Its energy hasn't been tested against measurement."], "structure": {"cell": {"a": 4.403, "c": 10.129}, "sites": [["La", "2g", 0, 0.5, 0.2484], ["Ni", "1a", 0, 0, 0], ["Ni", "1b", 0.5, 0.5, 0], ["Ni", "2g", 0, 0.5, 0.6227], ["Ga", "1c", 0.5, 0.5, 0.5], ["Sn", "1d", 0, 0, 0.5], ["Sn", "2g", 0, 0.5, 0.8735]], "relaxed_in": "r²SCAN", "starting_structure": "a calculated one from the Alexandria database"}, "values": {"unscreened_plasma_energy_of_free_electrons_eV": 4.06, "least_unscreened_plasma_energy_over_polarisations_eV": 3.24, "polarisation_of_plasmon_and_onset": "across c", "lowest_plasmon_eV": 13.48, "interband_onset_eV": null, "reflectance_percent": {"450 nm": 42, "550 nm": 43, "633 nm": 49, "650 nm": 51}, "permittivity_at_633_nm": {"ε1": -2.3, "ε2": 12}, "interband_ε2": {"0.5 eV": 67, "0.75 eV": 29, "1 eV": 23, "1.25 eV": 17, "1.5 eV": 15, "2 eV": 12, "3 eV": 9.1, "5 eV": 7.8}, "plasmonic_quality_−ε1/ε2_at_633_nm": 0.19, "colour_CIELAB": {"L*": 72, "a*": 4, "b*": 3, "C*": 5}, "sunlight_absorbed_by_an_opaque_piece_percent": 44, "daylight_through_a_10_nm_film_percent": 38, "width_of_hyperbolic_range_eV": 0.0, "absorption_of_a_small_sphere_in_water_um2_per_um3": {"400 to 700 nm": 21, "700 to 1350 nm": 7.8}, "mean_interband_ε2_from_800_to_2500_nm": 26}, "ground_state": {"method": "r²SCAN", "program": "dft", "energy_above_hull_meV_per_atom": 16, "magnetic_order": "none"}, "notes_on_the_results": {"notes": ["The free electrons' plasma energy is 4.06 eV (4.4 across c and 3.2 along c). The plasmon is given for light polarised across c, where the crystal conducts best. That polarisation's ε₁ first rises through zero at 2.51 eV, but with an ε₂ of 10 that is too damped to count as a plasmon. The lowest zero that is sharp, or has little loss, is the plasmon at 13.48 eV.", "Up to 8 eV, the mean ε₂ of the transitions between bands has local peaks of 12 at 3.9 eV and 8.5 at 6.2 eV. For light polarised across c, the ε₂ of the transitions between bands is already over 1 at 0.3 eV, the lowest energy that is looked at, so no onset is given. A clear window, in which it stays under 1 just above the plasmon, is looked for only where the plasmon lies under 5 eV.", "At 633 nm, depending on the polarisation, it reflects 52% across c and 44% along c, a contrast of 8 points.", "Between 0.5 and 5 eV, a small sphere of it in water absorbs with its most prominent peak at 3.08 eV, where its cross-section for each volume is 30 μm² per μm³ and ε is 0.89 + 8.1i for the polarisation that absorbs most. By 5 eV that cross-section has risen further, to 65. The sphere's plasmon needs ε₁ near −3.5 and a small ε₂.", "From 5.22 eV to 6.06 eV, ε₁ is negative for one polarisation and positive for another, and that is the widest of several such stretches. But to count as hyperbolic it has to be larger in size than ε₂ in both, and no such range is 0.05 eV wide. Within that stretch it comes nearest at 5.84 eV, where ε is 0.70 + 7.6i across c and −1.8 + 9.0i along c."]}, "run_times": {"this_property": ["r²SCAN single point with independent-particle optics (10 atoms, 294 k-points, 147-point k-mesh for the optics, 179 bands, k·p interpolation between the k-points): 2.3 min on 4 vCPUs (AMD EPYC)."]}}